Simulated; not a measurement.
{"formula": "Ba2Ca2Au3", "space_group": "C2/m", "property": "Bader charges", "method": {"name": "r²SCAN, with Bader's analysis of the density", "program": "our DFT code", "known_error": "In our tests on over 100 crystals, our DFT code's and VASP's mean charges of an element differed by 0.01 e in the median, and by about 0.3 e at most, in perchlorates, where our DFT code's match a calculation with all the electrons."}, "notes": ["Sites are numbered by element in the order of the structure's list, and are given only where an element's atoms differ by 0.05 e or more.", "A Bader charge is not an oxidation state: in a salt it's usually smaller, and in an alloy it also counts how the atoms share the space.", "Our own script averages the atoms' charges, and gives any maximum of the density on a bond between two like atoms of a non-metal or metalloid to those atoms.", "Electrons between the atoms, as in an electride, count as an atom's unless the density has a maximum there.", "The values leave out spin–orbit coupling."], "values": {"mean_charges_e": {"Ba": 1.22, "Ca": 1.28, "Au": -1.67}, "charges_of_unlike_sites_e": {"Ba1": 1.27, "Ba2": 1.17, "Au1": -1.99, "Au2": -1.72, "Au3": -1.29}, "mean_basin_volumes_Å3": {"Ba": 31.1, "Ca": 17.2, "Au": 46.8}}, "structure": {"cell": {"a": 17.655, "b": 4.722, "c": 14.101, "beta": 126.3}, "sites": [["Ba", "4i", 0.1143, 0, 0.4683], ["Ba", "4i", 0.2275, 0, 0.8229], ["Ca", "4i", 0.0859, 0, 0.1553], ["Ca", "4i", 0.4415, 0, 0.1723], ["Au", "4i", 0.1307, 0, 0.9807], ["Au", "4i", 0.3491, 0, 0.6865], ["Au", "4i", 0.4315, 0, 0.3769]], "relaxed_in": "r²SCAN", "starting_structure": "a calculated one from the Alexandria database"}, "ground_state": {"method": "r²SCAN", "program": "our DFT code", "energy_above_hull_meV_per_atom": 79, "magnetic_order": "none"}, "run_times": {"this_property": ["Our DFT code, r²SCAN single point with Bader charges (14 atoms, 225 k-points): 46 s on 16 vCPUs (Intel Xeon)."]}}